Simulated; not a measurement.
{"formula": "Ta3NbC4", "space_group": "Cmmm", "property": "plasma frequency and Fermi velocity", "method": {"name": "r²SCAN", "program": "The DFT code and BoltzTraP2 26.3.1", "known_error": "In our tests on 28 metals, its plasma frequencies missed the measured ones by 13% in the median and were mostly too high, most of all in the magnets Fe and FeSn, at 1.7 and 2.6 times the measured."}, "notes": ["BoltzTraP2 interpolated the bands from 2533 irreducible k-points. The sums over the Fermi surface are at 300 K, without spin–orbit coupling. The plasma frequency is Drude's, unscreened. All electrons are taken to have one mean free path λ, which isn't calculated. Correlations that make electrons heavier are left out."], "structure": {"cell": {"a": 6.315, "b": 8.939, "c": 3.159}, "sites": [["Ta", "2a", 0, 0, 0], ["Ta", "4f", 0.25, 0.25, 0.5], ["Nb", "2b", 0.5, 0, 0], ["C", "4h", 0.2469, 0, 0.5], ["C", "4i", 0, 0.2483, 0]], "relaxed_in": "r²SCAN", "starting_structure": "a calculated one from the Alexandria database"}, "values": {"plasma_frequency_eV": 7.29, "rms_fermi_velocity_1e5_m_per_s": 8.6, "resistivity_times_mean_free_path_1e-16_ohm_m2": 8.15, "lowest_plasma_frequency_eV": 7.02, "highest_plasma_frequency_eV": 7.48, "resistivity_times_mean_free_path_along_best_axis_1e-16_ohm_m2": 7.79, "resistivity_times_mean_free_path_along_worst_axis_1e-16_ohm_m2": 8.7}, "ground_state": {"method": "r²SCAN", "program": "dft", "energy_above_hull_meV_per_atom": 9, "magnetic_order": "none"}, "notes_on_the_results": {"notes": ["The plasma frequency is 7.48 eV along c, 7.38 along b and 7.02 along a, with a root mean square of 7.29. On their own k-mesh, these sums have 0.31 states per eV and atom at the Fermi level.", "The resistivity times λ is 7.79 × 10⁻¹⁶ Ω m² along c, 8.03 along b and 8.70 along a, with a harmonic mean of 8.15."]}, "run_times": {"this_property": ["r²SCAN single point with band energies (8 atoms, 540 k-points, bands at 152 k-points): 13 s on 4 vCPUs (AMD EPYC).", "r²SCAN single point with band energies, 7 runs (8 atoms, 540 k-points): from 5 s (bands at 320 k-points) to 11 s (bands at 1,266 k-points) on 16 vCPUs (AMD EPYC), summing to 61 s.", "BoltzTraP2, band interpolation and Boltzmann transport, 4 runs (8 atoms): from 12 s (5 bands, 152 irreducible k-points) to 45 s (5 bands, 2,533 irreducible k-points) on 4 vCPUs (AMD EPYC), summing to 88 s.", "Together these used 23 vCPU-minutes."]}}